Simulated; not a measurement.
{"fragment": "NH2", "formula": "H2N", "covered_by": "(Cp)*, 2 in the cell, or 1.3 a nm²", "abbreviations": {"Cp": "cyclopentadienyl, C5H5"}, "face": "Ru(0001)", "about": "Part of a network of reactions for the thermal atomic layer deposition of Ru on itself. The slab was cut from the crystal at rev-vdW-DF2's lattice (a = 2.711, c = 4.276 Å), and is 6.4 Å thick, with its lowest 50% of atoms held. In rev-vdW-DF2's tests of this slab with Cl, CO and an adatom, a finer k-mesh than the energies' moved an energy of adsorption by up to 0.01 eV (0.5%), a wider cell (where the site was the same) by 0.01 eV (0.6%), and more held layers by 0.07 eV (3.3%), where the percentages are of those energies' mean size.", "method": "Plane-wave PAW DFT in our DFT code. rev-vdW-DF2 made the structures and vibrations, from starts that learned potentials proposed, and r²SCAN+rVV10, optB88-vdW and RPBE are single points on those structures. optB88-vdW is close kin to rev-vdW-DF2, so their agreement shows little. RPBE has no dispersion, so it binds large fragments too weakly, to the slab and to each other. A star marks what is adsorbed. Energies are electronic, with no zero-point energy unless they say so. PET-MAD ran with D3 dispersion. The slab is Ru100, with its lowest 50 atoms held, in a cell of 1.59 nm² by 22.5 Å, with a dipole correction. Its k-mesh is 2×2 shifted for structures and 3×3 shifted for energies, which are extrapolated from a Gaussian smearing of 0.2 eV. Each energy had a search for lower electronic states. rev-vdW-DF2's also tested for a magnet, and the other methods have spin only where it found one. In a bond or a structure the slab's atoms are marked (s) and the layer's (l), and z is from the slab's highest atom under the layer alone. Atoms count as bonded within 1.22 times the sum of their covalent radii plus 0.1 Å, and hollows of different stacking aren't told apart. Wavenumbers are with the slab held still, so by the reduced mass the stretch of a bond to one of its atoms is too low, by up to about half where that atom is much the lighter. The layer is held still too, so the stretch of a heavy atom's bond to one of its light atoms can be several times too low. The layer's copies are spectators, and whatever the equation names is added to them. Every structure has that same count, which stay whole on the slab but are arranged anew, and its energy is taken against the layer alone, as its own search arranged it, which needn't be the lowest way. What is added can squeeze the spectators into the rest of a small cell, which can cost more than on a wide face at this coverage. Only a metal atom that is added, bare or in a complex, may bond to spectators, and not if one of its ligands is their like. Any other bond to one counts as another species, and so as another step. Whether such a layer would form, or last at a process's temperature, isn't tested here.", "the_layer_alone_in_rev-vdW-DF2": {"copies_by_their_bonds": {"C to 1 Ru (×5)": 2}}, "known_errors": ["Against 9 binding energies of H, O and small molecules on Ru, Rh and Ir, derived from measurements, the mean absolute error was 0.33 eV (29% of the mean size) in rev-vdW-DF2, 0.49 (43%) in r²SCAN+rVV10, 0.33 (29%) in optB88-vdW and 0.29 (25%) in RPBE. In rev-vdW-DF2, all of them were too strong. RPBE's error is mostly that of NH₃ and two alkanes, which it binds too weakly or not at all. In rev-vdW-DF2, 7 differences between them of over 0.2 eV (0.61 on average) were 25% off, and 100% had the right sign. So rev-vdW-DF2 missed our pass mark (0.2 eV and 25%, with differences under 50% off and 85% right in sign). Trends between faces are barely tested. No measured case had a halogen, a precursor or a large ligand, or was on Mo or a compound.", "That check is of clean faces. Among spectators only two values were checked, water's binding among O on Ru and CO's barrier to burning among O on Rh (with 0.44 of a layer, against the measured 0.5), and the mean absolute error was 0.18 eV (20% of the mean size) in rev-vdW-DF2, 0.33 (37%) in r²SCAN+rVV10, 0.18 (21%) in optB88-vdW and 0.27 (30%) in RPBE. These are too few for a pass.", "A lower arrangement may exist. A fragment that is no step's reactant has seldom had such a start.", "Of 161 random states and tops on covered faces, a search twice as long from another seed found one lower by over 0.1 eV for 29 (18%), by 1.12 eV at most, and only a higher one for 25. It found one for 1 of the 2 that had none.", "In 14 random cases with no spin in the narrower cells, VASP's r²SCAN+rVV10 gave the saddles' heights over their two ends within 0.008 eV of this program's on average (1.0% of their mean size), and 0.04 eV at worst."], "search": "The learned potential PET-MAD relaxed 73 starts, and then 32 changes to the lowest. Some were set aside, as a spectator broke up (4 starts); it bonded to a spectator (3 starts). Another learned potential relaxed the lowest again. DFT relaxed 4 of the proposed structures.", "reaction": "NH3(g) → NH2* + 0.5 H2(g)", "its_energy_eV": {"covered": {"rev-vdW-DF2": -0.7, "r²SCAN+rVV10": -0.77, "optB88-vdW": -0.69, "RPBE": -0.1, "range": "0.67 eV, 119% of their mean size (0.08 eV without RPBE)", "signs": "agree"}, "clean": {"rev-vdW-DF2": -0.75, "r²SCAN+rVV10": -0.81, "optB88-vdW": -0.73, "RPBE": -0.18}}, "rise_from_the_clean_face_eV": {"rev-vdW-DF2": 0.05, "r²SCAN+rVV10": 0.05, "optB88-vdW": 0.04, "RPBE": 0.08, "range": "0.04 eV, of values near zero (0.01 eV without RPBE)", "signs": "agree"}, "in_rev-vdW-DF2": {"bonded": "N to 2 Ru", "bonded_on_the_clean_face": "N to 2 Ru", "bonds_to_the_slab_Å": {"N1–Ru(s)": [2.12, 2.12]}, "own_bonds_Å": {"N1–H2": 1.02, "N1–H3": 1.02}, "bader_charge_e": -0.36, "bader_charges_e": {"N1": -1.06, "H2": 0.35, "H3": 0.35}, "work_function_eV": {"the_layer_alone": 4.33, "with_it": 4.13}, "wavenumbers_cm-1": "160 290 467 617 632 682 1489 3318 3403", "to_the_nearest_spectators_Å": ["H2–H(l) 2.58", "N1–H(l) 3.33"], "structure_Å": "N1 0.00 0.00 1.63; H2 -0.73 -0.40 2.24; H3 0.73 0.40 2.23; Ru(s) 0.63 -1.14 -0.03; Ru(s) -0.69 1.11 -0.04; H(l) -1.21 -2.91 2.55; H(l) -1.35 2.90 2.54"}, "notes": ["Some of the clean face's values are from a cell of another width."], "run_times": ["a search for a fragment's layers with the learned potential PET-MAD (180 atoms): 3,117 s on 16 vCPUs (AMD EPYC).", "anneals by molecular dynamics, and relaxations with a learned potential, and not DFT (120 atoms): 111 s on one shared H100.", "relaxations with a learned potential, and not DFT, 2 runs (120 to 123 atoms): 2 s each on one shared H100.", "rev-vdW-DF2 relaxation of a slab in our DFT code, 8 runs (120 to 123 atoms): 348 to 1,682 s each on 16 vCPUs (AMD EPYC, Intel Xeon).", "rev-vdW-DF2 single point on a slab in our DFT code, with a search for lower electronic states, 4 runs (120 to 123 atoms): 217 to 1,291 s each on 16 vCPUs (AMD EPYC, Intel Xeon).", "a search for a fragment's poses with the learned potential PET-MAD (103 atoms): 117 s on 16 vCPUs (Intel Xeon).", "a search for a fragment's poses among spectators with the learned potential PET-MAD (123 atoms): 396 s on 16 vCPUs (AMD EPYC).", "r²SCAN+rVV10 single point on a slab in our DFT code, with a search for lower electronic states, 2 runs (120 to 123 atoms): 756 to 1,022 s each on 16 vCPUs (Intel Xeon).", "optB88-vdW single point on a slab in our DFT code, with a search for lower electronic states, 2 runs (120 to 123 atoms): 100 to 198 s each on 16 vCPUs (AMD EPYC, Intel Xeon).", "RPBE single point on a slab in our DFT code, with a search for lower electronic states, 2 runs (120 to 123 atoms): 87 to 142 s each on 16 vCPUs (AMD EPYC, Intel Xeon).", "rev-vdW-DF2 force constants of an adsorbate by finite differences in our DFT code (123 atoms): 839 s on 16 vCPUs (Intel Xeon)."]}